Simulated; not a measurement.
{"formula": "Ba2Pd3Sn4Ge", "space_group": "P-4m2", "property": "orbital make-up of the electronic states", "method": {"name": "r²SCAN, with Löwdin's projections of the states", "program": "our DFT code", "known_error": "In our tests on 61 crystals, our DFT code and VASP agreed within 0.05 eV on a centre and 1 point on a share nine times in ten, but another choice of orbitals often changes a share by 10 to 60% of itself, and typically moves a centre by 0.1 eV, or by 0.3 for an early metal's d and 0.7 for a metal's p."}, "notes": ["Our DFT code projects the states on free atoms' orbitals, made orthogonal by Löwdin's method, and our own script averages over energy, so counts and shares are approximate.", "A shell's centre is the mean energy of the middle 80% of its filled states, over all its element's atoms, and its marks are the means around their 10% and 90% points. Its count includes its share of the bonds, so a formally empty shell has one too.", "Energies are from the Fermi level, and states are counted down to −12 eV, or −17 for Ba 5p, Sn 5s, Sn 5p, Ge 4s and Ge 4p. A shell may have gaps between its marks, so its centre is a mean and needn't be a level. Weight in a distant band can pull a mark far out, and the centre too.", "Densities of states are of both spins, and are converged to about 5%, except beside narrow peaks and in dips. Those at the Fermi level are averaged over about 0.1 eV, so beside a steep edge they take in its tail.", "The rest of the states lies in shells that aren't named, such as most elements' outer s, or in no orbital, as between the atoms. Most metals' empty p shells aren't projected on, so their neighbours' counts and shares take in part of that weight.", "The empty d shell of Ba is projected on for the shares, and not for the counts.", "The d shell of Ba is wide enough to take in part of the neighbours' states, so its weight at the Fermi level can be too high.", "These states are calculated without spin–orbit coupling, which would split Ba 5p and Sn 5p."], "structure": {"cell": {"a": 4.769, "c": 10.984}, "sites": [["Ba", "2g", 0, 0.5, 0.2467], ["Pd", "1a", 0, 0, 0], ["Pd", "2g", 0, 0.5, 0.6226], ["Sn", "1c", 0.5, 0.5, 0.5], ["Sn", "1d", 0, 0, 0.5], ["Sn", "2g", 0, 0.5, 0.8683], ["Ge", "1b", 0.5, 0.5, 0]], "relaxed_in": "r²SCAN", "starting_structure": "a calculated one from the Alexandria database"}, "values": {"filled_shells": {"Ba 5p": {"electrons_per_atom": 6.0, "centre_eV": -13.58, "lower_mark_eV": -13.7, "upper_mark_eV": -12.8}, "Pd 4d": {"electrons_per_atom": 9.4, "centre_eV": -3.08, "lower_mark_eV": -4.2, "upper_mark_eV": -1.9}, "Sn 5s": {"electrons_per_atom": 1.5, "centre_eV": -7.27, "lower_mark_eV": -9.5, "upper_mark_eV": -2.1}, "Sn 5p": {"electrons_per_atom": 2.9, "centre_eV": -2.69, "lower_mark_eV": -6.6, "upper_mark_eV": -0.4}, "Ge 4s": {"electrons_per_atom": 1.6, "centre_eV": -8.29, "lower_mark_eV": -10.5, "upper_mark_eV": -2.3}, "Ge 4p": {"electrons_per_atom": 2.9, "centre_eV": -3.41, "lower_mark_eV": -8.0, "upper_mark_eV": -0.8}}, "states_at_the_fermi_level_per_eV_per_atom": 0.45, "mean_states_per_eV_per_atom_in_ranges_from_the_fermi_level": {"−1.5 to 0 eV": 0.5, "−0.3 to 0 eV": 0.45, "0 to 0.3 eV": 0.46, "0 to 1.5 eV": 0.37}, "shares_at_the_fermi_level_percent": {"Sn 5p": 43, "Ba 5d": 21, "Pd 4d": 16, "Ge 4p": 6, "Sn 5s": 5, "Ge 4s": 2, "the rest": 8}, "states_at_the_fermi_level_per_eV_per_atom_of_its_element": {"Ba 5d": 0.48, "Pd 4d": 0.23, "Sn 5s": 0.054, "Sn 5p": 0.48, "Ge 4s": 0.073, "Ge 4p": 0.27}}, "ground_state": {"method": "r²SCAN", "program": "our DFT code", "energy_above_hull_meV_per_atom": 43, "magnetic_order": "none"}, "notes_on_the_results": {"notes": ["Within 1.5 eV of the Fermi level the density of states, per eV and atom and averaged over about 0.1 eV, is highest (0.61) at −0.95 eV. Within 1.5 eV of the Fermi level it is lowest (0.28) at +1.40 eV."]}, "run_times": {"this_property": ["Our DFT code, r²SCAN single point with density of states, 2 runs (10 atoms, 256 k-points, 1,176-point k-mesh for the density of states): 46 to 52 s each on 16 vCPUs (AMD EPYC).", "Of these, the runs added for the analysis of the shells (methods run: r²SCAN) used 14 vCPU-minutes.", "Of these, the runs added for the analysis of the Fermi level (methods run: r²SCAN) used 12 vCPU-minutes.", "A calculation may also rest on runs that weren't added for it."]}}